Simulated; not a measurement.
{"formula": "MgMoF5", "space_group": "C2/c", "property": "altermagnetism and spin splitting", "method": {"name": "r²SCAN+U (U = 2.7 eV on Mo)", "program": "dft", "known_error": "Its classing of a given order agreed with a second analysis for all 137 antiferromagnets in our tests, and r²SCAN overstated the largest splitting by 40% in the one metal that we set against photoemission (Yang et al., arXiv:2405.12575)."}, "notes": ["These values belong to the calculated collinear order, which may well not be the real one, and another order would have others.", "In the calculated order, spins are opposed in all of the Mo–Mo pairs at 3.77 Å and in none at 5.38 Å. The real crystal's pattern can be another.", "The remaining notes are on the crystal's structure and ground state.", "The gap in r²SCAN+U may be too narrow, but a U on Mo or W can also open a gap in a crystal that is really a metal.", "r²SCAN+U can choose the wrong magnetic order, or give one to a crystal that really has none."], "caution": "Some of these results are doubtful; see the notes after them.", "structure": {"cell": {"a": 8.637, "b": 6.405, "c": 7.533, "beta": 115.15}, "sites": [["Mg", "4e", 0, 0.4783, 0.25], ["Mo", "4a", 0, 0, 0], ["F", "4e", 0, 0.1427, 0.25], ["F", "8f", 0.0198, 0.3112, 0.9488], ["F", "8f", 0.243, 0.4543, 0.3557]], "relaxed_in": "r²SCAN+U (U = 2.7 eV on Mo)", "starting_structure": "a calculated one from the Alexandria database"}, "values": {"is_altermagnet": true, "largest_spin_moment_within_a_sphere_μB": 1.71, "wave_type": "d", "mean_splitting_in_the_top_1_eV_of_filled_states_eV": 0.016, "mean_splitting_in_the_bottom_1_eV_of_empty_states_eV": 0.015, "largest_splitting_in_those_filled_states_eV": 0.08, "is_clearly_below_other_sorts_of_order": false, "best_other_order_less_best_altermagnet_meV_per_magnetic_atom": -0.1}, "ground_state": {"method": "r²SCAN+U", "program": "dft", "energy_above_hull_meV_per_atom": 69, "magnetic_order": "antiferromagnetic"}, "notes_on_the_results": {"notes": ["It is an altermagnet, of d-wave type. No translation or inversion takes one spin's atoms to the other's, but a twofold rotation does. So the two spins' bands are split, with a sign that changes across two surfaces through Γ. Of the orders that were searched, the best that isn't an altermagnet lies within 0.5 meV per Mo of it, which is too close to rank. That compares the best order of each sort on the structure and k-points of the search's rougher runs, and so leaves out what each gains by relaxing. The two oppose about the same shares of the near pairs of spins, so a list of orders by those shares may show them as one. An order that alternates from cell to cell is no altermagnet. For each of the 5 distinct ways to double the cell, the one that is most like this order was also run, with no atom moved from this order's own relaxed structure. The lowest of those, which alternates across the (100) planes, lies within 0.5 meV per Mo of it, which is too close to rank. The energy that is given for the best other order counts the lowest of the doubled cells too.", "The splittings leave out spin–orbit coupling, and are between each band and the same band of the other spin at its k-point. A mean splitting is over a mesh of 1,009 k-points that is skewed to keep off the planes where symmetry allows no splitting. The largest splitting found in the top 1 eV of the filled states is 0.080 eV, between −0.13 and −0.05 eV from the valence top, at the zone-boundary point k = (0.5, 0.5, 0). Bands are paired in order of energy, which understates a splitting where they cross. Here k is in the reciprocal axes of the conventional cell.", "The remaining notes are on the crystal's structure and ground state.", "In rougher runs, whose k-points may differ, another magnetic order lies only 2.4 meV per Mo above the one that is given, and has a gap in r²SCAN+U that is about 0.3 eV narrower."]}, "run_times": {"this_property": ["r²SCAN+U single point with band energies (14 atoms, 245 k-points, bands at 504 k-points, spin-polarised): 35 s on 16 vCPUs (AMD EPYC).", "r²SCAN+U single point, 6 runs (spin-polarised): from 12 s (14 atoms, 128 k-points) to 30 s (28 atoms, 64 k-points) on 16 vCPUs (AMD EPYC), summing to 1.9 min.", "Together these used 39 vCPU-minutes."]}}